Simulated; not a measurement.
{"formula": "BaTiO3", "space_group": "R3m", "property": "large polarons", "method": {"name": "r²SCAN, by Fröhlich's model and Feynman's solution of it, from the band masses, the Born charges and the vibrations at Γ", "program": "dft", "known_error": "In our tests on six simple semiconductors and halides, the electrons' coupling lay within 20% of the value that follows from measurements in five (listed by Devreese, arXiv:cond-mat/0004497) and was half of it in CuCl (whose measured phonon we took from memory), and holes, edges of d or f bands and compounds of Pb, Bi or Po weren't tested."}, "notes": ["Masses are in electron masses, at the polar phonons' energy from each band edge, and α is the Fröhlich coupling. The model leaves out short-range forces, which can trap a carrier whatever its α.", "Here k is in the reciprocal vectors of the cell that is given.", "The remaining notes are on the crystal's structure and ground state.", "The gap in r²SCAN is typically 20 to 30% too narrow, by our tests."], "values": {"electron_frohlich_coupling": 2.88, "electron_polaron_binding_meV": 245, "electron_polaron_mass_m_e": null, "hole_frohlich_coupling": 3.35, "hole_polaron_binding_meV": 286, "hole_polaron_mass_m_e": null, "mean_longitudinal_polar_phonon_meV": 82}, "structure": {"cell": {"a": 5.68, "c": 6.994}, "sites": [["Ba", "3a", 0, 0, 0], ["Ti", "3a", 0, 0, 0.4866], ["O", "9b", 0.1635, 0.8365, 0.3496]], "relaxed_in": "r²SCAN", "starting_structure": "a measured one from the Crystallography Open Database"}, "ground_state": {"method": "r²SCAN", "program": "dft", "energy_above_hull_meV_per_atom": 0, "magnetic_order": "none"}, "notes_on_the_results": {"notes": ["ε∞ is 5.25 and ε₀ is 38.9, and 1/ε∞ − 1/ε₀, as a mean over directions, is 0.164. The longitudinal polar modes that screen most lie between 62 and 88 meV.", "Electrons, at Γ: the conductivity mass is 1.8, and α uses ⟨√m⟩² = 1.8, over 2 bands. Summed over the polar modes, α is 2.88, and with a mean phonon of 82 meV the length √(ħ/2mω) is 5.0 Å. The polaron is bound by 245 meV, and its mass is 3.3. The bands' mixing, which is left out, would make the polaron heavier. By direction and band, the masses run from about 0.64 to 8.9 or more, so one mass stands for them only roughly. So heavy a carrier, with so short a length, may really be a small polaron, which this model doesn't describe. The band is no ellipsoid, and by a rough estimate its warping could change the polaron's mass by over a fifth. So the polaron's mass counts as no value.", "Holes, at the zone-boundary point k = (0, 0, 1.5): the conductivity mass is 2.1, and α uses ⟨√m⟩² = 2.5, over 3 bands. Summed over the polar modes, α is 3.35, and with a mean phonon of 82 meV the length √(ħ/2mω) is 4.3 Å. The polaron is bound by 286 meV, and its mass is 4.5. The bands' mixing, which is left out, would make the polaron heavier. By direction and band, the masses run from about 0.88 to 24 or more, so one mass stands for them only roughly. So heavy a carrier, with so short a length, may really be a small polaron, which this model doesn't describe. Many carriers would lie further from the edge than the band was followed, so the conductivity mass and the polaron's mass are rough. The band is no ellipsoid, and by a rough estimate its warping could change the polaron's mass by over a fifth. So the polaron's mass counts as no value.", "Each band within 0.12 eV of an edge is calculated out to 0.4 Å⁻¹ from it, and interpolated smoothly between the calculated directions. The conductivity mass is from the carriers' mean squared speed in those bands, by Boltzmann's weights. Their kT is set to two fifths of the phonons' energy, so that a parabolic band's current would be carried at that energy.", "For the coupling and the range of masses, a band is taken as a parabola in each direction, which understates α and the polaron's mass where it flattens further out. Where it doesn't reach the phonons' energy, the parabola is fitted where it comes nearest to that, and is rough. In the coupling, a split-off band counts by its Boltzmann factor at 300 K, or is left out if it's over 0.04 eV away and flat in some direction. A polaron's mass is the conductivity mass times the factor that Feynman's whole solution gives for the ellipsoid that best fits its band."]}, "run_times": {"this_property": ["r²SCAN DFPT Γ-point phonons, permittivity and Born charges with their ground state (5 atoms, 128 k-points, 128-point k-mesh for the field's response in a reduced basis): 1.9 min on 4 vCPUs (AMD EPYC).", "r²SCAN single point with band energies, 2 runs (5 atoms, 128 k-points, bands at 56 k-points): 2 to 3 s each on 4 vCPUs (AMD EPYC).", "Together these used 8.1 vCPU-minutes."]}}